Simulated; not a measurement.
{"formula": "Sr3FeGe2O9", "space_group": "P-3m1", "property": "magnetic ground state among collinear orders", "method": {"name": "r²SCAN+U (U = 2.5 eV on Fe)", "program": "dft", "known_error": "On oxides and halides with a U in our tests, it told rightly whether a magnet has a net moment or is an antiferromagnet in 158 of 184, missed measured ordered moments by 0.3 μB on average, and gave an order to 10 of 11 that really have none. Its competing phases and elements may have used any of our builds. Put on one zero, their energies agreed within 0.13 meV per atom in nine of ten, but about one magnetic run in fifty ended in another state."}, "notes": ["The moments are spins alone, and a site's is that within a sphere whose radius is about 0.4 of its atom's shortest bond.", "The polarisation is averaged over about 0.1 eV.", "Moments that are too large can reverse the polarisation's sign, as they do in iron."], "caution": "Some of these results are doubtful; see the notes after them.", "values": {"magnetic_order": "ferromagnetic", "kind_of_order_is_decided_in_this_method": true, "net_moment_μB_per_formula_unit": 4.12, "magnetisation_T": 0.28, "site_moments_μB": {"Fe": 3.63}, "spin_polarisation_at_fermi_level_percent": 10, "list_of_orders": [{"order": "parallel spins", "energy_meV_per_magnetic_atom": 0}, {"order": "spins opposed in none of the Fe–Fe pairs at 5.41 Å and all at 6.65 Å", "energy_meV_per_magnetic_atom": 6.3}, {"order": "spins opposed in 1/3 of the Fe–Fe pairs at 5.41 Å and none at 6.65 Å", "energy_meV_per_magnetic_atom": 44}, {"order": "spins opposed in 2/3 of the Fe–Fe pairs at 5.41 Å and none at 6.65 Å", "energy_meV_per_magnetic_atom": 78}]}, "structure": {"cell": {"a": 5.41, "c": 6.653}, "sites": [["Sr", "1a", 0, 0, 0], ["Sr", "2d", "1/3", "2/3", 0.3365], ["Fe", "1b", 0, 0, 0.5], ["Ge", "2d", "1/3", "2/3", 0.8369], ["O", "3e", 0.5, 0, 0], ["O", "6i", 0.1699, 0.8301, 0.6697]], "relaxed_in": "r²SCAN+U (U = 2.5 eV on Fe)", "starting_structure": "a calculated one from the Alexandria database"}, "ground_state": {"method": "r²SCAN+U", "program": "dft", "energy_above_hull_meV_per_atom": 73}, "notes_on_the_results": {"notes": ["By their coarse meshes of k-points, the list's energies can be several meV off.", "This is the lowest state found from eight collinear starts. The list's distances and energies, per Fe, are from rougher runs with fewer k-points, on the structure relaxed from parallel spins. With the two compared states relaxed and with the full k-points, the best other state lies 5.5 meV per Fe higher. The list leaves out further states, from +79 up.", "The electrons with a U may settle in several states, and this is the lowest that a search found in this cell.", "The ground state's Fermi level lies about 0.4 eV below a gap of about 1.7 eV, with 1 hole between them for every 15 atoms. The minority spin has a gap of 2.08 eV, with the Fermi level within 0.05 eV of its lower edge.", "The crystal comes out as a metal with its U, which suits insulators: a U favours moments, and an order of charges or orbitals that would open a gap can be missed."]}}